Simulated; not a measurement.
{"formula": "InGa3O6", "space_group": "Cm", "property": "point defect", "of": {"defect": "interstitial Ga"}, "method": {"name": "r²SCAN supercell at one k-point, searched from several starting structures in PBEsol, relaxed in VASP, given its energies by single points in our DFT code, corrected for its size, and set against HSE06's band edges", "program": "VASP 6.6.1 for the supercells' structures, with our DFT code for their energies, our DFT code for the band edges and the permittivity, and pydefect 0.10.1 for the correction", "known_error": "This sort of defect wasn't checked systematically, but donors' levels deeper than 0.1 eV were 0.4 eV from measured ones on average, and anion vacancies' 0.6 eV; formation energies were 0.5 eV off for Schottky and Frenkel pairs, nearly all in halides, and a like calculation of neutral oxygen vacancies was 0.8 eV off. All those tests but the oxygen vacancies' had VASP's energies for the supercells, and not our DFT code's. The cells weren't relaxed again in our DFT code, which would usually change the energies only slightly."}, "notes": ["Charges from +3 to +1 were calculated, in a supercell of 90 atoms whose images lie 9.5 Å apart. There, at one mean-value k-point, away from Γ, VASP relaxed five defect structures with PBEsol, and then, with r²SCAN, the best at each charge that the defect held. A relaxation stops, often at its first step in the second functional, once it is predicted to gain under 4 meV more in the first or 8 meV in the second, and that gain is counted. One that runs out of steps may have up to 50 meV left. The size correction (after Kumagai and Oba) uses a static permittivity of 10.1 to 19.0 by axis.", "The remaining notes are on the crystal's structure and ground state.", "The gap of an oxide of Zn, Cd, In or tetravalent Sn in r²SCAN is often half the real one."], "caution": "Some of these results are doubtful; see the notes after them.", "values": {"host_band_gap_eV": 3.35, "stable_charges": [3, 2, 1, 0], "further_charges_may_be_stable": true, "transition_levels": [{"charges": "+3/+2", "above_valence_band_eV": 3.18, "below_conduction_band_eV": 0.17, "kind": "shallow donor"}, {"charges": "+2/+1", "above_valence_band_eV": 3.27, "below_conduction_band_eV": 0.08, "kind": "shallow donor"}, {"charges": "+1/0", "above_valence_band_eV": 3.33, "below_conduction_band_eV": 0.02, "kind": "shallow donor"}], "formation_energy_with_fermi_level_at_valence_band_top_eV": {"+3": -7.37, "+2": -4.19, "+1": null, "0": null}, "formation_energy_with_fermi_level_in_mid_gap_eV": null, "growth_for_these_energies": {"favours_the_defect": "most", "chemical_potentials_from_elements_at_0_K_eV": {"Ga": -0.59}, "in_equilibrium_with": ["the phases into which the crystal would decompose, in its place", "solid Ga₂O₃ from the Materials Project", "solid InGaO₃ from the Materials Project", "solid InO from Alexandria"]}, "opposite_growth": {"chemical_potentials_from_elements_at_0_K_eV": {"Ga": -3.57}, "in_equilibrium_with": ["the phases into which the crystal would decompose, in its place", "O₂ gas at 1000 K and 1 bar", "solid Ga₂O₃ from the Materials Project"], "adds_to_formation_energy_eV": 2.98}}, "structure": {"cell": {"a": 11.506, "b": 3.174, "c": 6.763, "beta": 109.02}, "sites": [["In", "2a", 0, 0, 0], ["Ga", "2a", 0.2506, 0, 0.656], ["Ga", "2a", 0.4943, 0, 0.5226], ["Ga", "2a", 0.7876, 0, 0.2452], ["O", "2a", 0.3602, 0, 0.9164], ["O", "2a", 0.3065, 0, 0.4133], ["O", "2a", 0.6669, 0, 0.5822], ["O", "2a", 0.6329, 0, 0.074], ["O", "2a", 0.9572, 0, 0.291], ["O", "2a", 0.9924, 0, 0.6826]], "relaxed_in": "r²SCAN", "starting_structure": "a calculated one from the Alexandria database"}, "ground_state": {"method": "r²SCAN", "program": "our DFT code", "energy_above_hull_meV_per_atom": 96, "magnetic_order": "none"}, "notes_on_the_results": {"notes": ["The perfect crystal gains by a distortion that a defect or a carrier set off in another calculation, so it is probably unstable at 0 K, and these numbers are for the undistorted form.", "Aligned by the mean electrostatic potential, HSE06's valence-band top lies 0.72 eV below r²SCAN's, and its conduction-band bottom 0.29 eV above r²SCAN's, whose gap is 2.33 eV with the supercell's settings. Unless it is said below, a deep level stays put while those edges move, so its depth changes by that edge's shift.", "The formation energies and levels are from single points in our DFT code with r²SCAN, at the same k-point, on the structures that VASP relaxed: the perfect cell's and the defect's at a charge of +3. The elements' energies are our DFT code's too, as the chemical potentials are. The structures, the spins, the orbitals that decide which states count and the band masses are VASP's. So are r²SCAN's own gap and band edges above.", "The level (+3/+2) is shallow: no deeper state of its electron was found by a search that began in PBEsol, and a hydrogen-like model with a calculated band mass of 0.25 free-electron masses binds it by roughly 0.17 eV. The level (+2/+1) is shallow: no deeper state of its electron was found by a search that began in PBEsol, and a hydrogen-like model with a calculated band mass of 0.25 free-electron masses binds it by roughly 0.077 eV. The level (+1/0) is shallow: no supercell had that charge, and a hydrogen-like model with a calculated band mass of 0.25 free-electron masses binds it by roughly 0.019 eV.", "At a charge of +3, it has 6 O at 1.93 to 2.12 Å, and one Ga atom has moved 0.9 Å away from it.", "These energies put the crystal 96 meV per atom above its competing phases of other formulas, so it is taken as level with them, which narrows the chemical potentials' range or fixes them. From its element at 0 K, whatever else that would form, it costs 0.59 eV less.", "At a charge of +3 at least one starting structure didn't settle, or rearranged the whole cell, and is left out. No run was made at a charge of 0, so a deeper state there isn't ruled out. No run was made at a negative charge, since the search stops where PBEsol shows no level of the defect's own for more electrons, so such a state isn't ruled out.", "O₂ is taken as no richer than at 1000 K and 1 bar, and all else is at 0 K. With the Fermi level near enough to the valence-band top its energy is below zero, so it would form until it had pushed the Fermi level back. No growth is in equilibrium with so unstable a crystal. Its own atoms' chemical potentials are on average 0.10 eV higher than those that are used, and one element's may be many times that, which would shift the formation energies, but not the levels.", "The size correction reaches 1.5 eV, so the energy at a charge of +3 is less sure. Only its likeliest places were calculated, so a lower one may have been missed. Only the nearest neighbours are listed, so longer bonds may be left out. HSE06 often makes so wide a gap too narrow, by a few tenths of an eV or, in the widest, by over 2 eV, so levels may lie further from one edge or both than is given, and one just inside the true gap may be missed. The edges' error also passes into the formation energies of charged states, and of those with a shallow or localised carrier.", "At one or more charges, the potentials at the distant atoms, on which the correction for the supercell's size is aligned, disagree among themselves. So that correction is unusually uncertain there, and the values that it's likeliest to spoil aren't given.", "The remaining notes are on the crystal's structure and ground state.", "The crystal's relaxation moved far from the starting structure."]}, "run_times": {"this_property": ["Our DFT code, r²SCAN single point, 3 runs: from 8 s (10 atoms, 96 k-points) to 47 s (90 atoms, 1 k-point) on 4 vCPUs, summing to 74 s.", "Our DFT code, HSE06 single point with band energies (10 atoms, 96 k-points, bands at 3 k-points): 15 min on 16 vCPUs (AMD EPYC).", "Our DFT code, r²SCAN single point with band energies (10 atoms, 225 k-points, bands at 4 k-points): 11 s on 4 vCPUs (AMD EPYC).", "Our DFT code, r²SCAN DFPT Γ-point phonons, permittivity and Born charges with their ground state (10 atoms, 135 k-points, further k-points of its own for the field's response): 41 s on 16 vCPUs (AMD EPYC).", "pydefect, finite-size charge corrections, 7 runs: 2 to 3 s each on 4 vCPUs (Intel Xeon), summing to 15 s.", "Its runs, timed or not, include those on the perfect crystal, and any on an element, but not those behind its hull of competing phases."]}}